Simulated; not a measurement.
{"formula": "Bi3SbS6", "space_group": "P2_1/m", "property": "dielectric response", "method": {"name": "r²SCAN perturbation theory for the field, and r²SCAN+rVV10 finite displacements for the vibrations, at 0 K", "program": "dft", "known_error": "In our tests of r²SCAN on salts of Pb or Bi, without spin–orbit coupling, the static permittivity was typically 17% from the measured one and up to 68% (12 crystals), and the electronic permittivity was typically 26% too low where it was over 10 (6 crystals)."}, "notes": ["The indices and the reflectance, at normal incidence, hold well below the gap and above the vibrations, and the polarisability is by Clausius and Mossotti's relation. A single permittivity is a mean over directions, and the single index and the reflectance follow from the mean electronic permittivity. The principal indices are listed lowest first, and the birefringence is their spread.", "Tensors have x along a and y in the plane of a and b, and a Born tensor is that of the atom at its site's listed position, with a row for each direction of the field. An element's sites are numbered in the structure's order.", "The listed frequencies are harmonic, at Γ and transverse, with each degenerate set given once. Stability away from Γ wasn't calculated.", "The remaining notes are on the crystal's structure and ground state.", "Without spin–orbit coupling, the gap in r²SCAN+rVV10 of a compound of Pb, Bi or Po can be far wider than the real one, as it is in PbTe and Bi₂Te₃.", "With spin–orbit coupling a gap in r²SCAN+rVV10 is usually too narrow, so it needn't be nearer the real one than the gap without."], "caution": "Some of these results are doubtful; see the notes after them.", "structure": {"cell": {"a": 11.704, "b": 3.963, "c": 11.736, "beta": 107.53}, "sites": [["Bi", "2e", 0.0379, 0.25, 0.335], ["Bi", "2e", 0.4245, 0.25, 0.8485], ["Bi", "2e", 0.6555, 0.25, 0.571], ["Sb", "2e", 0.8138, 0.25, 0.0152], ["S", "2e", 0.0436, 0.25, 0.8898], ["S", "2e", 0.2293, 0.25, 0.2636], ["S", "2e", 0.3933, 0.25, 0.0678], ["S", "2e", 0.4298, 0.25, 0.6042], ["S", "2e", 0.7494, 0.25, 0.2005], ["S", "2e", 0.8746, 0.25, 0.5114]], "relaxed_in": "r²SCAN+rVV10", "starting_structure": "a calculated one from the Alexandria database"}, "values": {"static_permittivity": 68.4, "electronic_permittivity": 11.5, "ionic_permittivity": 56.9, "refractive_index": 3.39, "principal_refractive_indices": [3.029, 3.487, 3.619], "birefringence": 0.59, "reflectance_below_the_gap": 0.296, "electronic_polarisability_Å3_per_formula_unit": 48.2, "static_permittivity_tensor": [[50.0, 0, 9.3], [0, 128, 0], [9.3, 0, 27.3]], "electronic_permittivity_tensor": [[11.8, 0, 1.0], [0, 13.1, 0], [1.0, 0, 9.56]], "born_charges_e": [{"site": "Bi1", "mean": 4.47, "tensor": [[4.75, 0, 0.81], [0, 5.02, 0], [0.67, 0, 3.65]]}, {"site": "Bi2", "mean": 5.14, "tensor": [[4.14, 0, -0.24], [0, 5.96, 0], [-0.04, 0, 5.33]]}, {"site": "Bi3", "mean": 5.04, "tensor": [[6.1, 0, 1.77], [0, 5.84, 0], [1.23, 0, 3.18]]}, {"site": "Sb", "mean": 4.92, "tensor": [[5.53, 0, -0.6], [0, 6.75, 0], [0.39, 0, 2.47]]}, {"site": "S1", "mean": -3.61, "tensor": [[-2.72, 0, -1.2], [0, -6.0, 0], [-0.73, 0, -2.12]]}, {"site": "S2", "mean": -2.99, "tensor": [[-3.21, 0, -0.6], [0, -3.47, 0], [-0.86, 0, -2.3]]}, {"site": "S3", "mean": -3.76, "tensor": [[-3.81, 0, -0.66], [0, -4.55, 0], [-0.9, 0, -2.92]]}, {"site": "S4", "mean": -3.53, "tensor": [[-3.5, 0, -0.23], [0, -2.95, 0], [0.48, 0, -4.15]]}, {"site": "S5", "mean": -2.75, "tensor": [[-3.72, 0, 0.52], [0, -3.2, 0], [-0.43, 0, -1.33]]}, {"site": "S6", "mean": -2.93, "tensor": [[-3.56, 0, 0.44], [0, -3.4, 0], [0.19, 0, -1.81]]}], "infrared_active_frequencies_cm-1": [15, 32, 36, 43, 47, 58, 73, 94, 94, 100, 127, 134, 141, 181, 184, 197, 201, 214, 216, 220, 231, 245, 249, 261, 270, 285, 304], "permittivity_that_each_adds": [7.53, 0.24, 2.07, 3.65, 3.5, 3.78, 1.75, 0.51, 21.3, 0.4, 1.84, 2.42, 4.58, 0.35, 1.66, 0.54, 0.01, 0.12, 0.03, 0.01, 0.17, 0.1, 0.01, 0.19, 0.09, 0.0, 0.06], "other_optical_frequencies_cm-1": [28, 39, 40, 46, 47, 50, 52, 53, 85, 89, 95, 110, 115, 135, 152, 163, 186, 191, 196, 207, 213, 224, 229, 244, 247, 255, 266, 277, 280, 301], "highest_polar_longitudinal_frequency_cm-1": 312}, "ground_state": {"method": "r²SCAN+rVV10", "program": "dft", "energy_above_hull_meV_per_atom": 32, "magnetic_order": "none"}, "notes_on_the_results": {"notes": ["Light that passes straight through the layers has indices of 3.030 and 3.619, which differ by 0.589. The least direct gap is only 1.31 eV in r²SCAN, whose gaps are usually too narrow, and spin–orbit coupling is left out, so the electronic permittivity and the figures that follow from it may be far off.", "For a field straight across the layers the static permittivity is 53.3. Of the 56.9 that the ions add to the mean permittivity, 21.3 comes from the vibration at 94 cm⁻¹ (kinetic energy 76% S and 23% Bi), 7.53 from that at 15 cm⁻¹ (74% Bi and 18% S) and 4.58 from that at 141 cm⁻¹ (84% S and 15% Bi). The polar vibrations' mean frequency, weighted by what each adds and taken over inverse squares, is 37 cm⁻¹.", "The lowest optical vibration's kinetic energy is 74% Bi and 18% S, and the highest one's 85% S and 13% Sb.", "The lowest frequency is too near zero to tell whether the crystal would distort, since for such a vibration a real one under 20 cm⁻¹ can't be told from an imaginary one.", "The structure's symmetry forbids piezoelectricity."]}, "run_times": {"this_property": ["r²SCAN+rVV10 finite-difference Γ-point phonons with their ground state, 2 runs (20 atoms): 6.9 min (48 k-points) and 22 min (192 k-points) on 16 vCPUs (AMD EPYC).", "r²SCAN DFPT permittivity and Born charges with their ground state (20 atoms, 48 k-points, further k-points of its own for the field's response): 11 min on 4 vCPUs (Intel Xeon 6975P-C).", "Together these used 8.5 vCPU-hours."]}}